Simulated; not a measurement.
{"series": "The residual resistivity of Ir (fcc) with In on sites of Ir", "what_changes": "their number", "about": "These values are gathered from the members' own records, and the series may have further members that aren't given here. A pair of members is compared in the methods that have both. The methods disagree on it if two put it in opposite orders, each by more than any stated margin, and it's otherwise too close to tell if one is within that margin. Signs are counted likewise. A percentage is null where the mean size is within the margin. Agreement between methods doesn't show that they're right.", "quantities": [{"quantity": "the residual resistivity, in µΩ·cm", "methods_and_checks": ["The Kubo–Greenwood formula on plane-wave DFT in VASP, with our own extrapolation from an added scattering rate η to none, in three random supercells of about 200 sites, with their atoms at rest after relaxations by a learned potential and then PBEsol. The cells' scatter leaves a value unsure by several per cent or more, in all the methods alike, so close members' order is unsure. We didn't calculate whether a crystal would hold so much disorder. We compared about 680 of our results with about 3 defects for each 100 sites, in PBEsol, with the dilute limit by another method and program, which they needn't match exactly. In hosts with ample carriers, about 530 defects with no spin gave a median of 0.99 times that limit, with four fifths between 0.78 and 1.22 times, and all between 0.3 and 2.5. Another 70 weak scatterers, whose limit is under 5 µΩ·cm, gave 0.8 to 2.3 times, and 34 that were run with spin 0.2 to 1.9. In semimetals and other hosts with few carriers, 46 gave 0.1 to 3.3 times. That leaves out the cases that we call unresolved and ten whose guests lay in another place, and no larger amount was compared. The functionals share these errors, so their spread is no bound on them. This method narrowly passed its lab check on crystals. r²SCAN (or PBEsol, for three with moments) was off by a factor of 1.32 on average, where our limit for passing is 1.35, against the measured residual resistivities of 21 crystals with 2 to 26% of vacancies or solutes. It gave 0.6 to 1.3 times the measured value, but 3.5 times for one nitride whose perfect crystal is unstable. It put in the right order all ten pairs that differ only in amount, and whose measured values differ by over 20%. None had interstitials or exchanged atoms, and none was of NiAl, TiN, Ru, Mo, Rh or Ir."], "members": [{"member": "2.9 for each 100 of all its sites", "r²SCAN": 11.7, "PBEsol": 12.1, "LDA": 11.9}, {"member": "12.0 for each 100 of all its sites", "r²SCAN": 56.2, "PBEsol": 54.5, "LDA": 53.7}], "agreement": {"margin": 2.0, "all methods": {"on_each_member's_sign": {"agree": 2, "disagree": 0}, "on_each_pair's_order": {"agree": 1, "disagree": 0}}, "PBEsol against r²SCAN": {"on_each_member's_sign": {"agree": 2, "disagree": 0}, "on_each_pair's_order": {"agree": 1, "disagree": 0}, "mean_difference": -0.65, "mean_absolute_difference_as_percent_of_the_mean_size": 3.1, "mean_absolute_difference_in_changes_between_members_as_percent_of_their_mean_size": 4.7}, "LDA against r²SCAN": {"on_each_member's_sign": {"agree": 2, "disagree": 0}, "on_each_pair's_order": {"agree": 1, "disagree": 0}, "mean_difference": -1.15, "mean_absolute_difference_as_percent_of_the_mean_size": 4.0, "mean_absolute_difference_in_changes_between_members_as_percent_of_their_mean_size": 6.1}}}]}